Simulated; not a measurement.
{"formula": "Ti3Pd2Al2", "space_group": "R-3m", "property": "optical response and colour of a metal", "method": {"name": "r²SCAN", "program": "dft", "known_error": "In our tests on 21 metals, its reflectance near 633 nm missed the measured one by 4 percentage points in the median, but by 19 to 28 in copper, TiN and AuAl₂, and in an earlier test by 38 in VN."}, "notes": ["The spectrum is that of independent particles, without local fields or spin–orbit coupling. The free electrons' damping isn't calculated, but taken as 0.1 eV. The transitions between bands are smeared by 0.1 eV, and their lifetimes, which would smooth peaks and dips, are left out.", "A reflectance is a flat surface's at normal incidence, and the colour is that of its mirror reflection in daylight. They and ε are means over polarisations. The film is free-standing and has that mean ε, and the sunlight is AM1.5G. The sphere is far smaller than the wavelength, and a value for a range is a mean over photon energy.", "These are the figures of the magnetic order that is given, and can change much with that order. The plasma energy and colour can be far off if the moments are false.", "The lowest plasmon is taken as the first energy at which ε₁ rises through zero with an ε₂ under 2, or under 5 if that zero is sharp. The strongest peak of energy loss can lie far higher. Over 8 eV ε₁ often grazes zero, so the plasmon can be many eV wide, and another zero could have counted. Its energy hasn't been tested against measurement.", "The remaining notes are on the crystal's structure and ground state.", "r²SCAN can give a metal moments that are too large, or that the real one lacks, and can choose the wrong order."], "structure": {"cell": {"a": 4.432, "c": 19.456}, "sites": [["Ti", "3a", 0, 0, 0], ["Ti", "6c", 0, 0, 0.1436], ["Pd", "6c", 0, 0, 0.2791], ["Al", "6c", 0, 0, 0.4208]], "relaxed_in": "r²SCAN", "starting_structure": "a calculated one from the Alexandria database"}, "values": {"unscreened_plasma_energy_of_free_electrons_eV": 2.43, "least_unscreened_plasma_energy_over_polarisations_eV": 2.33, "polarisation_of_plasmon_and_onset": "along c", "lowest_plasmon_eV": 14.87, "interband_onset_eV": null, "reflectance_percent": {"450 nm": 47, "550 nm": 52, "633 nm": 52, "650 nm": 52}, "permittivity_at_633_nm": {"ε1": 1.9, "ε2": 20}, "interband_ε2": {"0.5 eV": 57, "0.75 eV": 51, "1 eV": 33, "1.25 eV": 29, "1.5 eV": 25, "2 eV": 20, "3 eV": 15, "5 eV": 8.2}, "colour_CIELAB": {"L*": 77, "a*": -1, "b*": 4, "C*": 4}, "sunlight_absorbed_by_an_opaque_piece_percent": 45, "daylight_through_a_10_nm_film_percent": 25, "width_of_hyperbolic_range_eV": 0.0, "absorption_of_a_small_sphere_in_water_um2_per_um3": {"400 to 700 nm": 15, "700 to 1350 nm": 5.1}, "mean_interband_ε2_from_800_to_2500_nm": 38}, "ground_state": {"method": "r²SCAN", "program": "dft", "energy_above_hull_meV_per_atom": 32, "magnetic_order": "ferromagnetic"}, "notes_on_the_results": {"notes": ["The free electrons' plasma energy is 2.43 eV (2.3 across c and 2.6 along c). The plasmon is given for light polarised along c, where the crystal conducts best. That polarisation's ε₁ first rises through zero at 0.36 eV, but with an ε₂ of 73 that is too damped to count as a plasmon. The lowest zero that is sharp, or has little loss, is the plasmon at 14.87 eV.", "For light polarised along c, the ε₂ of the transitions between bands is already over 1 at 0.3 eV, the lowest energy that is looked at, so no onset is given. A clear window, in which it stays under 1 just above the plasmon, is looked for only where the plasmon lies under 5 eV.", "At 633 nm, by axis, ε is 3.4 + 18i across c and −1.2 + 24i along c. Depending on the polarisation, it reflects 49% across c and 57% along c, a contrast of 8 points.", "The absorption of a small sphere of it in water has no strong, clear peak between 0.5 and 5 eV, but rises to 57 μm² per μm³ by 5 eV. The sphere's plasmon needs ε₁ near −3.5 and a small ε₂.", "From 3.00 eV to 3.99 eV, ε₁ is negative for one polarisation and positive for another, and that is the widest of several such stretches. But to count as hyperbolic it has to be larger in size than ε₂ in both, and no such range is 0.05 eV wide. Within that stretch it comes nearest at 3.71 eV, where ε is −1.1 + 11i across c and 1.3 + 12i along c."]}, "run_times": {"this_property": ["r²SCAN single point with independent-particle optics (7 atoms, 864 k-points, 101 bands, k·p interpolation between the k-points, spin-polarised): 2.7 min on 4 vCPUs (Intel Xeon)."]}}